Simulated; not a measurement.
{"formula": "V3O7", "space_group": "Pmmn", "property": "refractive index and optical absorption", "method": {"name": "r²SCAN+U+rVV10 by independent particles, moved to HSE06's gap, without excitons, local fields, phonons or spin–orbit coupling", "program": "dft", "known_error": "We have no test on magnets, and in our tests on 54 other crystals with direct gaps over 1.2 eV, it missed the refractive index measured below the gap by 3% on average."}, "notes": ["HSE06 can hold up moments and open a false gap in a compound that is really a metal, as many with one d electron or a mixed valence are.", "The onsets share the error of HSE06's gap. In our tests on seven magnetic oxides of Ti or V, HSE06's gap was 0.9 to 2.2 eV wider than the measured one.", "The remaining notes are on the crystal's structure and ground state.", "r²SCAN+U+rVV10 can choose the wrong magnetic order, or give one to a crystal that really has none.", "A U can give moments to a compound with one d electron that really has none, as it does the metal SrVO₃, and VO₂, whose ions really pair."], "caution": "Some of these results are doubtful; see the notes after them.", "structure": {"origin_choice": 2, "cell": {"a": 5.393, "b": 10.659, "c": 4.196}, "sites": [["V", "2a", 0.25, 0.25, 0.119], ["V", "4e", 0.25, 0.5234, 0.8878], ["O", "2a", 0.25, 0.25, 0.4977], ["O", "4e", 0.25, 0.5294, 0.5128], ["O", "8g", 0.0206, 0.1144, 0.9989]], "relaxed_in": "r²SCAN+U+rVV10 (U = 1 eV on V)", "starting_structure": "a calculated one from the Alexandria database"}, "values": {"refractive_index_at_long_wavelengths": 2.25, "electronic_permittivity": 5.04, "refractive_index_at_589_nm": 2.47, "refractive_index_at_589_nm_by_polarisation": {"along a": 2.71, "along b": 2.23, "along c": 2.43}, "birefringence_at_long_wavelengths": 0.277, "birefringence_at_589_nm": 0.482, "abbe_number": null, "onset_of_direct_absorption_at_1_per_μm_eV": 2.43, "onset_above_band_gap_eV": 0.24, "onset_of_direct_absorption_at_10_per_μm_eV": 2.43, "direct_absorption_at_589_nm_per_μm": 0, "efficiency_of_an_ideal_solar_cell_0.5_μm_thick_by_direct_absorption_percent": 10.3}, "ground_state": {"method": "r²SCAN+U+rVV10", "program": "dft", "energy_above_hull_meV_per_atom": 40, "magnetic_order": "ferromagnetic", "kind_of_order_is_decided_in_this_method": false}, "notes_on_the_results": {"notes": ["Every transition is moved up by 1.28 eV, which makes the least direct gap 2.43 eV, as in HSE06. The band gap in HSE06 is 2.19 eV, and without a phonon or the flip of a spin nothing is absorbed between the two.", "The transition across r²SCAN+U+rVV10's least direct gap, at Γ, is forbidden or nearly so: its Kane energy 2|p|²/m is under 0.01 eV. The first transition at that point whose mean Kane energy is 1 eV or more lies 2.34 eV higher. But absorption is strong just above that gap, so the transition across the least direct gap doesn't describe the edge.", "Up to 9 eV, the mean ε₂, smoothed, has peaks of 3.7 at 5.0 eV, 7.0 at 5.8 eV and 9.2 at 8.5 eV.", "The mean index doesn't rise from 656 nm to 486, where it is 2.39 and 1.53, so it has no Abbe number.", "Sunlight (AM1.5G) offers 10.8 mA/cm² above the band gap of 2.19 eV, of which a film 500 nm thick on a mirror, with no reflection at its front, absorbs 6.0 by direct transitions. With only the radiative loss of a perfect absorber with that gap, a film's efficiency would be 10.3%. That is as uncertain as the absorption near the edge.", "The shift exceeds the gap that it corrects, so the strength of the absorption near the edge is uncertain. Where that absorption is strong, the index is uncertain too, even at long wavelengths. In a magnet one shift for all transitions is crude, and those within an ion's own shell, which colour many such crystals, are missing.", "The remaining notes are on the crystal's structure and ground state.", "Another structure of this formula, one from the Materials Project in space group C2/c, lies 36 meV per atom below the crystal.", "The magnetic order is undecided, since the lowest states are too close to rank with confidence."]}, "run_times": {"this_property": ["HSE06 single point with band energies (20 atoms, 40 k-points, bands at 6 k-points, spin-polarised): 81 s on 16 vCPUs (AMD EPYC).", "r²SCAN+U+rVV10 single point with independent-particle optics, 2 runs (20 atoms, 168 k-points, spin-polarised): 35 s (1 k-point for the optics, 56 empty bands) and 8.4 min (85 empty bands) on 16 vCPUs (AMD EPYC).", "Together these used 2.8 vCPU-hours."]}}